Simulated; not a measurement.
{"formula": "KTl3Mn2Cl9", "space_group": "P-3m1", "property": "orbital make-up of the electronic states", "method": {"name": "r²SCAN+U+rVV10 (U = 1.7 eV on Mn), with Löwdin's projections of the states", "program": "our DFT code", "known_error": "In our tests on eleven compounds of Cr to Ni, VASP's U, which acts on other orbitals than our DFT code's, gave the d states 1 to 9 points more of the valence edge, in one made the lowest empty state another band's, and moved the d states' centre up by up to 0.4 eV and the anion's p down by up to 0.6 in the five where those were compared, while another choice of orbitals often changes a share by 10 to 60% of itself."}, "notes": ["Our DFT code projects the states on free atoms' orbitals, made orthogonal by Löwdin's method, and our own script averages over energy, so counts and shares are approximate.", "A shell's centre is the mean energy of the middle 80% of its filled states, over all its element's atoms, and its marks are the means around their 10% and 90% points. Its count includes its share of the bonds, so a formally empty shell has one too.", "Energies are from the Fermi level, and states are counted down to −12 eV, or −17 for K 3p, Tl 6s, Tl 6p and Cl 3p. A shell may have gaps between its marks, so its centre is a mean and needn't be a level. Weight in a distant band can pull a mark far out, and the centre too.", "The U lowers the filled states of the shell that it acts on and raises the empty ones, so these figures depend on its size.", "Densities of states are of both spins, and are converged to about 5%, except beside narrow peaks and in dips. Those at the Fermi level are averaged over about 0.1 eV, so beside a steep edge they take in its tail.", "The empty d shell of K isn't projected on, though those of Ca, Sr and Ba are. So the other atoms' figures take in part of that weight, and can read up to about a fifth higher than they would beside one of those three.", "The rest of the states lies in shells that aren't named, such as most elements' outer s, or in no orbital, as between the atoms. Most metals' empty p shells aren't projected on, so their neighbours' counts and shares take in part of that weight.", "These states are calculated without spin–orbit coupling, which would split Tl 6p.", "The remaining notes are on the crystal's structure and ground state.", "r²SCAN+U+rVV10 can choose the wrong magnetic order, or give one to a crystal that really has none."], "caution": "The crystal's structure or ground state is in some doubt; see the notes after the results.", "values": {"filled_shells": {"K 3p": {"electrons_per_atom": 6.0, "centre_eV": -12.33, "lower_mark_eV": -12.4, "upper_mark_eV": -12.3}, "Tl 6s": {"electrons_per_atom": 2.0, "centre_eV": -3.71, "lower_mark_eV": -5.1, "upper_mark_eV": -1.3}, "Tl 6p": {"electrons_per_atom": 0.7, "centre_eV": null, "lower_mark_eV": null, "upper_mark_eV": -1.8}, "Mn 3d": {"electrons_per_atom": 5.1, "centre_eV": -3.69, "lower_mark_eV": -5.0, "upper_mark_eV": -1.3}, "Cl 3p": {"electrons_per_atom": 5.5, "centre_eV": -2.45, "lower_mark_eV": -4.6, "upper_mark_eV": -1.2}}, "states_at_the_fermi_level_per_eV_per_atom": 0.15, "mean_states_per_eV_per_atom_in_ranges_from_the_fermi_level": {"−1.5 to 0 eV": 0.58, "−0.3 to 0 eV": 0.1, "0 to 0.3 eV": 0.22, "0 to 1.5 eV": 0.044}, "shares_at_the_fermi_level_percent": {"Cl 3p": 64, "Mn 3d": 34, "the rest": 2}, "states_at_the_fermi_level_per_eV_per_atom_of_its_element": {"Tl 6s": 0.0, "Tl 6p": 0.0, "Mn 3d": 0.38, "Cl 3p": 0.16}}, "structure": {"cell": {"a": 6.98, "c": 10.045}, "sites": [["K", "1a", 0, 0, 0], ["Tl", "1b", 0, 0, 0.5], ["Tl", "2d", "1/3", "2/3", 0.2424], ["Mn", "2d", "1/3", "2/3", 0.655], ["Cl", "3f", 0.5, 0, 0.5], ["Cl", "6i", 0.1668, 0.8332, 0.7779]], "relaxed_in": "r²SCAN+U+rVV10 (U = 1.7 eV on Mn)", "starting_structure": "a calculated one from the Alexandria database"}, "ground_state": {"method": "r²SCAN+U+rVV10", "program": "our DFT code", "energy_above_hull_meV_per_atom": 79, "magnetic_order": "ferromagnetic", "kind_of_order_is_decided_in_this_method": false}, "notes_on_the_results": {"notes": ["Part of Tl 6p lies far down, among the s bands, which pull its lower mark down to −15.2 eV, and can pull its centre too, which comes out at −5.24 eV, so neither is given as a value.", "Within 1.5 eV of the Fermi level the density of states, per eV and atom and averaged over about 0.1 eV, is highest (1.68) at −1.30 eV. It stays above half of that from −2.18 to −1.07 eV, which reaches beyond those 1.5 eV. Within 1.5 eV of the Fermi level it is lowest (0.000) at the upper end of that range.", "The remaining notes are on the crystal's structure and ground state.", "The magnetic order is undecided, since the lowest states are too close to rank with confidence.", "The electrons with a U may settle in several states, and this is the lowest that a search found in this cell.", "The ground state's Fermi level lies about 0.2 eV below a gap of about 2.9 eV, with 1 hole between them for every 15 atoms.", "The crystal comes out as a metal with its U, which suits insulators: a U favours moments, and an order of charges or orbitals that would open a gap can be missed."]}, "run_times": {"this_property": ["Our DFT code, r²SCAN+U+rVV10 single point with density of states (15 atoms, 144 k-points, 847-point k-mesh for the density of states, spin-polarised): 97 s on 16 vCPUs (Intel Xeon)."]}}